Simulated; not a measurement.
{"formula": "Ba3Dy2P4S16", "space_group": "Pbcn", "property": "the gap and the moments in a hybrid functional", "method": {"name": "a hybrid functional, starting from the crystal as relaxed in r²SCAN", "program": "dft", "settings": {"hybrid": "B3LYP"}, "run_in": "B3LYP", "as_run": ["The DFT code calculated the crystal as relaxed in r²SCAN, with no atom moved, in B3LYP, which has 20% exact exchange at every range, with parameters fitted to molecules."], "in_general": "Bands and any moments are made self-consistent in the hybrid from the ground state's magnetic order, with atoms held and without spin–orbit coupling. The less a crystal screens, the more exact exchange it needs. In our tests against 125 nonmagnetic solids' measured gaps, HSE06 was mostly nearer where PBE0 gave under 5 eV, which averaged 0.5 too wide. PBE0 was nearer above. Beyond 6.5 eV both fell short. The DFT code gives the levels and the moments, and our own scripts find the band edges among them.", "caveats": ["The 4f electrons of Dy are held in the core, so these bands lack their levels, some of which may really lie inside a gap.", "Our PAW files hold the 4f electrons of Dy in the core, as those of a trivalent ion, so its 4f moments and levels are left out unless a method treats that shell by name."]}, "notes": ["The DFT code calculated the crystal as relaxed in r²SCAN, with no atom moved, in B3LYP, which has 20% exact exchange at every range, with parameters fitted to molecules.", "The 4f electrons of Dy are held in the core, so these bands lack their levels, some of which may really lie inside a gap."], "structure": {"cell": {"a": 19.276, "b": 10.348, "c": 12.7}, "sites": [["Ba", "4c", 0, 0.117, 0.25], ["Ba", "8d", 0.2271, 0.2106, 0.6083], ["Dy", "8d", 0.0733, 0.372, 0.8875], ["P", "8d", 0.1025, 0.4954, 0.1399], ["P", "8d", 0.131, 0.0632, 0.9515], ["S", "8d", 0.0166, 0.388, 0.0992], ["S", "8d", 0.0322, 0.1201, 0.9149], ["S", "8d", 0.0685, 0.3206, 0.6696], ["S", "8d", 0.1469, 0.07, 0.1121], ["S", "8d", 0.15, 0.1145, 0.3941], ["S", "8d", 0.1517, 0.4341, 0.2694], ["S", "8d", 0.1673, 0.4949, 0.5144], ["S", "8d", 0.1915, 0.2087, 0.8861]], "relaxed_in": "r²SCAN", "starting_structure": "a measured one from the Crystallography Open Database"}, "values": {"band_gap_by_B3LYP_in_eV": 3.79}, "notes_on_the_results": {"notes": ["Band gap (B3LYP): 3.79 eV, indirect, from Γ to a point near k = (0.03, 0.27, 0.27). At their nearest, the two edges' k-points lie 0.21 Å⁻¹ apart. The least direct gap is 3.81 eV, at a point near k = (0, 0, 0.17). r²SCAN's own gap is 2.74 eV, and its least direct gap is 2.75 eV. Here k is in the reciprocal axes of the conventional cell."]}, "run_times": {"this_calculation": ["B3LYP single point with band energies (100 atoms, 2 k-points, bands at 2 k-points): 2.9 h on 32 vCPUs (Intel Xeon)."]}}